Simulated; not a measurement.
{"what": "The passage of one Cu atom through monolayer 1H-MoS₂ with three empty S columns about one ring.", "series": ["Metals through monolayer 1H-MoS₂ with three empty S columns about one ring (the metal changes)", "Cu through openings in monolayer 1H-MoS₂ (the opening changes)"], "method": "Plane-wave PAW DFT in our DFT code, with a smooth cutoff about 450 eV, Gaussian smearing of 0.01 eV, a dipole correction and a search for lower electronic states at each minimum and top. Structures, and every value that names no other method, are from r²SCAN+rVV10 on Γ alone, at its own lattice constant. The values of HSE06+rVV10, rev-vdW-DF2, RPBE are single points at those structures, and not their own minima or saddles. HSE06's rVV10 has our DFT code's own fitted damping. RPBE has no dispersion. Each value under energies includes the change that r²SCAN+rVV10 gave on a Γ-centred 3×3 k-mesh. The periodic cell is neutral, with one guest, and the sheet free-standing, with no substrate, metal film or field. Energies are static, with no zero-point or thermal terms, and with collinear spin and no spin–orbit coupling.", "search": "The learned potential PET-MAD-S 1.6 proposed the structures: it dropped the atom on up to ten spots of each face (or of one, where they're alike) and put it at 16 random places in the sheet, all within 2.4 Å of the defect's middle, and relaxed 5 ways through, of which 1 had its minima relaxed in DFT. The minima and tops given here were then relaxed in r²SCAN+rVV10, with every atom free and the cell fixed, the tops by a climbing elastic band. The atom was also dropped into the widest channel in r²SCAN+rVV10 itself. The path is the lowest over all those hops, which may be joined through copies by symmetry. Hops that looked far lower than the highest weren't climbed. No path was tried on which the atom stays behind in place of one of the sheet's, so a lower route may exist. The landings and the path were chosen on the coarser k-mesh. In choosing the deepest minimum, one more within 0.15 eV of the lowest was also compared on the finer one.", "lab_check": "The barriers are unchecked, as we found no measured one for a metal's passage through a known opening. Against related measurements, mostly on supported sheets or bulk crystals, r²SCAN+rVV10 missed two of our marks. Taking a top under the free atom's energy plus 0.3 eV as passable, it gave 4 of 5 reported outcomes (3 of them inferred with DFT's help), but not the only one that was blocked, Au at bilayer silica. For K on graphene it gave a binding 46% (0.46 eV) stronger, and a height just over 7% lower, than those on graphite, against marks of 25% and 7%. It met our marks on 6 bond lengths in graphene's holes (1.2% off on average; 4 are EXAFS fits of N-doped carbon powders) and on adatoms' sites and magnetism (5 of 6 right, but not Co's site).", "known_errors": "The search can miss a lower path or minimum. A second one, with other random starts and twice the effort, moved 5 of 58 random cases' barriers by over 0.1 eV: one down by 0.4 eV (53%), and four up by 8 to 14%. Another learned potential led DFT to a barrier over 0.1 eV lower in 2 of 27 (by 4 to 5%), and to such a deeper minimum in 1 of 28 (by 7% of its binding). Cells about twice as large moved 10 barriers by 0.05 eV on average (1.5% of their mean, but 45% of the smallest), and their binding energies by up to 7%, though the cases that depend most on the k-mesh weren't among them. In 4 cases VASP, on the same structures, differed by up to 0.02 eV in the barrier (at most 8%) and up to 0.13 eV in the binding energy (29% of that one).", "definitions": "A minimum counts if the guest has pulled none of the sheet's atoms from its place and lies within 3.2 Å of the defect's axis, or else only where no other was found. A landing is the lowest such one that an atom dropped from that side relaxed into, which can lie within the sheet, or at which the proposed paths stopped at over 2.1 Å from the middle on that side, if the way from there has the same top. A barrier is the path's top over that landing, so it leaves out the energy to get away again afterwards. The binding energy is the free atom's and the empty sheet's, less that of the deepest minimum that counts, which needn't lie on the path. A height is over the sheet's middle plane, as that lies about the atom. The solid metal is fcc Cu.", "empty_sheet": {"cell": "Mo27S48", "unstrained_lattice_constant_A": 3.172, "faces_are_alike": true, "widest_straight_channel_radius_to_the_nuclei_A": 1.84, "cell_moment_muB": {"r²SCAN+rVV10": 2.0, "HSE06+rVV10": 2.0, "rev-vdW-DF2": 0.0, "RPBE": 2.0}, "highest_filled_and_lowest_empty_level_from_the_upper_vacuum_eV": {"r²SCAN+rVV10": [-5.76, -5.4], "HSE06+rVV10": [-6.04, -5.14]}, "about": "This is the lowest form that was found from starts near the plain cut. One whose atoms have hopped to other sites could be lower.", "largest_move_as_the_opening_relaxed_A": 0.34}, "free_atom_moment_muB": {"r²SCAN+rVV10": 1.0, "HSE06+rVV10": 1.0, "rev-vdW-DF2": 1.0, "RPBE": 1.0}, "outcome": "In r²SCAN+rVV10 the opening holds the atom 2.2 eV more tightly than the perfect sheet does, so getting away costs more than passing.", "energies": {"barrier_from_above_eV": {"r²SCAN+rVV10": 1.27, "HSE06+rVV10": 1.51, "rev-vdW-DF2": 1.31, "RPBE": 1.71}, "binding_energy_eV": {"r²SCAN+rVV10": 3.98, "HSE06+rVV10": 3.53, "rev-vdW-DF2": 3.77, "RPBE": 3.14}, "top_over_the_free_atom_eV": {"r²SCAN+rVV10": -2.7, "HSE06+rVV10": -2.02, "rev-vdW-DF2": -2.46, "RPBE": -1.42}, "deepest_minimum_over_the_solid_metal_eV": {"r²SCAN+rVV10": 0.16}, "top_over_the_solid_metal_eV": {"r²SCAN+rVV10": 1.43}, "deepest_minimum_over_an_adatom_on_the_perfect_sheet_eV": {"r²SCAN+rVV10": -2.2, "HSE06+rVV10": -2.16, "rev-vdW-DF2": -2.41, "RPBE": -2.36}, "top_over_an_adatom_on_the_perfect_sheet_eV": {"r²SCAN+rVV10": -0.92, "HSE06+rVV10": -0.65, "rev-vdW-DF2": -1.11, "RPBE": -0.65}}, "agreement": {"barrier_from_above": "The 4 functionals span 0.44 eV (35% of r²SCAN+rVV10's value), and agree on the sign.", "binding_energy": "The 4 functionals span 0.84 eV (21% of r²SCAN+rVV10's value), and agree on the sign.", "top_over_the_free_atom": "The 4 functionals span 1.28 eV (47% of r²SCAN+rVV10's value), and agree on the sign."}, "rates": {"about": "log₁₀ of the passages a second of an atom at the upper landing, by Arrhenius's law with an assumed, and not calculated, attempt frequency of 10¹³ per second. It leaves out getting away on the far side, and the atom's leaving by easier ways.", "at_100_C": {"r²SCAN+rVV10": -4.2, "HSE06+rVV10": -7.4, "rev-vdW-DF2": -4.7, "RPBE": -10.1, "spread_in_decades": 5.9}, "at_400_C": {"r²SCAN+rVV10": 3.5, "HSE06+rVV10": 1.7, "rev-vdW-DF2": 3.2, "RPBE": 0.2, "spread_in_decades": 3.3}}, "landing_from_above": {"height_A": 1.81, "nearest_neighbours_A": {"Mo": [2.53, 2.53, 2.71]}, "guest_hirshfeld_moment_muB": 0.05, "guest_bader_charge_e": -0.01, "largest_move_of_a_sheet_atom_A": 0.4, "cell_moment_muB": {"r²SCAN+rVV10": 1.0, "HSE06+rVV10": 1.0, "rev-vdW-DF2": 1.0, "RPBE": 1.0}, "highest_filled_and_lowest_empty_level_from_the_upper_vacuum_eV": {"r²SCAN+rVV10": [-5.62, -5.25], "HSE06+rVV10": [-5.89, -5.1]}}, "top_of_the_path": {"height_A": -0.0, "nearest_neighbours_A": {"Mo": [2.25, 2.26, 2.32]}, "guest_hirshfeld_moment_muB": 0.06, "guest_bader_charge_e": -0.46, "sheet_bonds_opened": ["Mo–Mo from 2.81 to 3.92 Å", "Mo–Mo from 2.84 to 4.06 Å"], "largest_move_of_a_sheet_atom_A": 0.95, "cell_moment_muB": {"r²SCAN+rVV10": 1.0, "HSE06+rVV10": 1.0, "rev-vdW-DF2": 1.0, "RPBE": 1.0}, "highest_filled_and_lowest_empty_level_from_the_upper_vacuum_eV": {"r²SCAN+rVV10": [-5.83, -5.63], "HSE06+rVV10": [-6.1, -5.59]}, "energy_of_bending_the_sheet_alone_eV": 1.2}, "path": {"about": "From above to below, in r²SCAN+rVV10, without the finer mesh. Energies count from the landing from above, and the images' include the smearing's entropy.", "steps": [{"minimum_eV": 0.0, "height_A": 1.81, "nearest_neighbours_A": {"Mo": [2.53, 2.53, 2.71]}}, {"hop": "climbed", "top_eV": 1.24, "images_height_A": [1.81, 1.49, 0.89, -0.0, -0.75, -1.39, -1.73], "images_eV": [0.0, 0.22, 0.76, 1.24, 0.89, 0.3, 0.03], "images_cell_moment_muB": [1.0, 1.0, 1.0, 1.0, 1.0, 1.0, 1.0]}, {"minimum_eV": 0.0, "height_A": -1.81, "nearest_neighbours_A": {"Mo": [2.53, 2.53, 2.71]}}], "crosses_this_far_from_the_axis_A": 1.5}, "structures": {"about": "Cartesian positions in Å, from r²SCAN+rVV10, of the guest and of 24 of the sheet's atoms about its way.", "cell": [[14.276, 8.242, 0.0], [-14.276, 8.242, 0.0], [0.0, 0.0, 17.0]], "empty": ["Mo 3.05 1.74 0.00", "S -3.13 3.54 1.55", "S -3.13 3.54 -1.55", "Mo 0.00 1.65 0.00", "Mo -1.56 4.42 0.00", "S 0.00 3.32 1.59", "S 0.00 3.32 -1.59", "Mo 1.56 4.42 0.00", "S 3.13 3.54 1.55", "S 3.13 3.54 -1.55", "Mo -3.07 -3.56 0.00", "S -1.51 -4.49 1.54", "S -1.51 -4.49 -1.54", "Mo 0.00 -3.51 0.00", "Mo -1.57 -0.68 0.00", "Mo 1.57 -0.68 0.00", "S 2.95 -1.66 1.58", "S 2.95 -1.66 -1.58", "Mo -4.66 -0.88 0.00", "S -2.95 -1.66 1.58", "S -2.95 -1.66 -1.58", "S -4.67 0.93 1.55", "S -4.67 0.93 -1.55", "Mo -3.05 1.74 0.00"], "landing_from_above": ["Cu -1.28 0.73 1.81", "Mo 3.02 1.78 0.00", "S -3.11 3.55 1.55", "S -3.11 3.55 -1.55", "Mo 0.20 1.70 0.00", "Mo -1.54 4.44 0.00", "S 0.06 3.40 1.58", "S 0.04 3.39 -1.59", "Mo 1.57 4.48 0.00", "S 3.14 3.58 1.54", "S 3.14 3.57 -1.55", "Mo -3.09 -3.61 0.00", "S -1.52 -4.51 1.54", "S -1.52 -4.51 -1.55", "Mo -0.03 -3.51 0.00", "Mo -1.36 -1.03 0.00", "Mo 1.38 -0.80 0.01", "S 2.85 -1.65 1.59", "S 2.85 -1.64 -1.58", "Mo -4.61 -0.89 0.00", "S -2.91 -1.75 1.58", "S -2.92 -1.73 -1.59", "S -4.63 0.92 1.54", "S -4.63 0.92 -1.54", "Mo -3.02 1.75 0.00"], "top_of_the_path": ["Cu -1.35 0.67 0.00", "Mo 3.16 1.87 0.00", "S -3.17 3.66 1.58", "S -3.17 3.66 -1.58", "Mo 0.54 1.90 0.00", "Mo -1.55 4.46 0.00", "S 0.12 3.50 1.60", "S 0.12 3.50 -1.60", "Mo 1.66 4.58 0.00", "S 3.23 3.66 1.56", "S 3.23 3.66 -1.56", "Mo -3.17 -3.77 0.00", "S -1.61 -4.68 1.58", "S -1.61 -4.68 -1.58", "Mo -0.13 -3.73 0.00", "Mo -1.26 -1.58 0.00", "Mo 1.50 -0.57 0.00", "S 2.86 -1.61 1.57", "S 2.86 -1.61 -1.57", "Mo -4.60 -0.89 0.00", "S -2.94 -1.91 1.58", "S -2.94 -1.91 -1.58", "S -4.71 0.91 1.58", "S -4.71 0.91 -1.58", "Mo -3.30 1.93 0.00"]}, "run_times": ["relaxation with r²SCAN+rVV10 in our DFT code (3 atoms): 6 s on 8 vCPUs (AMD EPYC).", "starting structures, relaxed by the learned potential PET-MAD-S 1.6 (75 atoms): 55 s on 4 vCPUs (AMD EPYC).", "r²SCAN+rVV10 relaxations in our DFT code, with searches for lower electronic states, 23 runs (75 to 76 atoms): 223 to 1,198 s each on 16 vCPUs (AMD EPYC).", "a search for resting places and paths, by the learned potential PET-MAD-S 1.6 (76 atoms): 600 s on 8 vCPUs (AMD EPYC).", "r²SCAN+rVV10 climbing elastic band in our DFT code, with a search for lower electronic states at its top (76 atoms): 1,319 s on 16 vCPUs (AMD EPYC).", "single points in our DFT code, with searches for lower electronic states, by r²SCAN+rVV10, rev-vdW-DF2, RPBE, 5 runs (1 to 76 atoms): 31 to 1,386 s each on 16 vCPUs (AMD EPYC, Intel Xeon).", "HSE06+rVV10 single point in our DFT code, started from r²SCAN+rVV10's, with searches for lower electronic states, 4 runs (1 to 76 atoms): 22 to 78 s each on one H200.", "single points in our DFT code, with searches for lower electronic states, by r²SCAN+rVV10 (75 atoms): 262 s on 16 vCPUs (AMD EPYC).", "r²SCAN+rVV10 relaxation of the solid metal in our DFT code (1 atoms): 8 s on 8 vCPUs (AMD EPYC)."]}